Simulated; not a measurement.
{"formula": "MgNb3Fe8", "space_group": "R3m", "property": "relaxed structure and formation energy", "method": {"name": "r²SCAN", "program": "dft", "known_error": "On magnetic metals in our tests, it missed measured formation enthalpies by 0.08 eV per atom and volumes by 2% on average. Its competing phases and elements may have used any of our builds. Put on one zero, their energies agreed within 0.13 meV per atom in nine of ten, but about one magnetic run in fifty ended in another state."}, "notes": ["A learned potential took the relaxation's first steps, and DFT finished it. No distortion of lower symmetry was looked for, except any that an order of spins or orbitals brings, so the crystal may be unstable against one.", "The hull is built from a list of measured and predicted phases of these elements, in the same method. Most of those were relaxed by a learned potential and then loosely by DFT, which in a few left the potential's cell as it was.", "In our tests the cohesive energies of 22 transition metals missed by 0.4 eV per atom on average, and a compound carries its elements' errors in proportion.", "The states at the Fermi level are averaged over about 0.1 eV.", "A label such as Nb1 counts that element's sites, in the structure's order.", "The formation energy is relative to hcp Mg, bcc Nb and ferromagnetic bcc Fe.", "Our list of phases has no other structure of this formula, so none was compared.", "r²SCAN puts the magnetic metals Cr, Fe and Co too low in energy beside many of their compounds, so one that has been made can seem unstable, most of all where that element is among its competing phases. In our tests, the formation energies of CoSb, Co₂P, Zr₂Co, HfCo₂, FeGe, FeSi and Cr₃Si lay about 0.1 to 0.2 eV per atom above measured ones, but those of Pt's alloys with Cr or Fe (CrPt₃, FePt, FePt₃ and Fe₃Pt) lay about as far below.", "r²SCAN can give a metal moments that are too large, or that the real one lacks, and can choose the wrong order."], "values": {"formation_energy_eV_per_atom": 0.001, "energy_above_hull_meV_per_atom": 23, "cohesive_energy_eV_per_atom": 4.86, "band_gap_eV": 0.0, "states_at_fermi_level_per_eV_per_atom": 0.82, "unenhanced_sommerfeld_coefficient_mJ_per_K2_per_mol_of_atoms": 1.92, "density_g_per_cm3": 7.63, "volume_Å3_per_atom": 13.6, "magnetic_order": "ferrimagnetic", "kind_of_order_is_decided_in_this_method": true, "net_moment_μB_per_formula_unit": 15.77, "dimensions_of_bonding": 3, "is_polar": true, "nearest_neighbours_Å": {"Fe–Fe": 2.42, "Nb–Fe": 2.84, "Mg–Fe": 2.85}, "neighbours": {"Mg": "12 Fe (6 at 2.85 and 6 at 2.86 Å) and 4 Nb at 2.97 Å", "Nb1": "12 Fe (6 at 2.84, 3 at 2.86 and 3 at 2.87 Å), 1 Mg at 2.97 Å and 3 Nb at 2.99 Å", "Nb2": "12 Fe (3 at 2.84, 3 at 2.85 and 6 at 2.86 Å) and 4 Nb (3 at 2.99 and 1 at 3.01 Å)", "Nb3": "12 Fe (6 at 2.85 and 6 at 2.87 Å), 3 Mg at 2.97 Å and 1 Nb at 3.01 Å", "Fe1": "6 Fe (3 at 2.43 and 3 at 2.44 Å), 3 Nb at 2.85 Å and 3 Mg at 2.85 Å [icosahedron]", "Fe2": "6 Fe (3 at 2.43 and 3 at 2.44 Å) and 6 Nb (3 at 2.85 and 3 at 2.86 Å) [icosahedron]", "Fe3": "6 Fe at 2.42 to 2.45 Å, 4 Nb (3 at 2.84 and 1 at 2.85 Å) and 2 Mg at 2.86 Å [icosahedron]", "Fe4": "6 Fe (5 at 2.43 and 1 at 2.44 Å), 1 Mg at 2.85 Å and 5 Nb (2 at 2.86 and 3 at 2.87 Å) [icosahedron]"}, "lowest_mixture_of_other_formulas": [{"formula": "NbFe5", "space_group": "F-43m", "share_of_atoms": 0.587, "formation_energy_eV_per_atom": -0.019, "structure_is_from": "Alexandria"}, {"formula": "Nb6Fe7", "space_group": "R-3m", "share_of_atoms": 0.33, "formation_energy_eV_per_atom": -0.033, "structure_is_from": "the Materials Project"}, {"formula": "Mg", "share_of_atoms": 0.083}], "energy_above_that_mixture_meV_per_atom": 23}, "structure": {"cell": {"a": 4.865, "c": 23.888}, "sites": [["Mg", "3a", 0, 0, 0], ["Nb", "3a", 0, 0, 0.1243], ["Nb", "3a", 0, 0, 0.5], ["Nb", "3a", 0, 0, 0.626], ["Fe", "3a", 0, 0, 0.313], ["Fe", "3a", 0, 0, 0.8129], ["Fe", "9b", 0.1658, 0.8342, 0.3962], ["Fe", "9b", 0.1668, 0.8332, 0.896]], "relaxed_in": "r²SCAN", "before_relaxation": {"source": "a calculated one from the Alexandria database", "space_group": "R3m", "cell": {"a": 4.835, "c": 23.639}, "sites": [["Mg", "3a", 0, 0, 0], ["Nb", "3a", 0, 0, 0.1241], ["Nb", "3a", 0, 0, 0.5013], ["Nb", "3a", 0, 0, 0.6272], ["Fe", "3a", 0, 0, 0.3132], ["Fe", "3a", 0, 0, 0.8135], ["Fe", "9b", 0.1665, 0.8335, 0.3971], ["Fe", "9b", 0.1668, 0.8332, 0.896]]}}, "run_times": {"relaxation_and_ground_state": ["The learned potential PET-OMat, first guess at the structure, which DFT may not use (12 atoms): 11 s on 4 vCPUs (AMD EPYC).", "r²SCAN single point, 2 runs (12 atoms, spin-polarised): 36 s (64 k-points) and 90 s (256 k-points, light settings) on 4 vCPUs (AMD EPYC).", "r²SCAN relaxation, 2 runs (12 atoms, 256 k-points, spin-polarised, 7 steps): 26 s to 1.7 min each on 16 vCPUs (AMD EPYC).", "r²SCAN single point, 21 runs (12 atoms, 256 k-points, light settings): from 18 s to 2.0 min (spin-polarised) on 4 vCPUs (AMD EPYC), summing to 12 min.", "r²SCAN single point, 55 runs (spin-polarised): from 13 s (24 atoms, 128 k-points, light settings) to 1.9 min (12 atoms, 256 k-points, light settings) on 16 vCPUs, summing to 29 min.", "r²SCAN single point with band energies (12 atoms, 500 k-points, bands at 154 k-points, spin-polarised): 39 s on 16 vCPUs (AMD EPYC).", "Together these used 9.4 vCPU-hours."]}}